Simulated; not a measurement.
{"formula": "CsNbB2O6", "space_group": "Pmn2_1", "property": "an insulator's gap by self-consistent GW, the same whatever the starting functional", "method": {"name": "QSGW, starting from the crystal as relaxed in r²SCAN", "program": "VASP 6.6.1; our DFT code", "as_run": ["QSGW, by VASP on top of our DFT code's G₀W₀, on the structure that r²SCAN relaxed in our DFT code, without spin–orbit coupling or phonons. Starting from HSE06, the levels and orbitals are iterated in both G and the screening."], "by_quantity": ["band gap, least direct gap: QSGW"], "in_general": "Quasiparticle self-consistent GW iterates the levels and orbitals until they reproduce themselves, so it doesn't depend on the starting functional. Its screening lacks the attraction between electrons and holes and is too weak, so its gaps were 0.55 eV wider than measured ones on average over 154 crystals (Großmann and colleagues, 2025). Spin–orbit coupling and phonons, which both narrow gaps, are left out. Our DFT code calculates the first step and VASP the further cycles. Our own scripts extrapolate the first step in plane waves and k-points, add the cycles' change, corrected for their coarse mesh, and interpolate onto denser bands."}, "notes": ["QSGW, by VASP on top of our DFT code's G₀W₀, on the structure that r²SCAN relaxed in our DFT code, without spin–orbit coupling or phonons. Starting from HSE06, the levels and orbitals are iterated in both G and the screening."], "values": {"band_gap_by_QSGW_in_eV": 7.18, "least_direct_gap_by_QSGW_in_eV": 7.53}, "structure": {"cell": {"a": 7.579, "b": 3.996, "c": 9.766}, "sites": [["Cs", "2a", 0, 0.0305, 0], ["Nb", "2a", 0, 0.3859, 0.3897], ["B", "4b", 0.1632, 0.5111, 0.678], ["O", "2a", 0, 0.5346, 0.7439], ["O", "2a", 0, 0.937, 0.3889], ["O", "4b", 0.1765, 0.4408, 0.5429], ["O", "4b", 0.191, 0.4346, 0.2551]], "relaxed_in": "r²SCAN", "starting_structure": "a measured one from the Crystallography Open Database"}, "notes_on_the_results": {"notes": ["Band gap by QSGW: 7.18 eV, indirect, from the zone-boundary point k = (0, 0.5, 0) to Γ. The least direct gap is 7.53 eV, at Γ. Here k is in the reciprocal axes of the conventional cell.", "Between the two edge states HSE06 gives a gap of 4.82 eV, one step of GW from it gives 6.19 and QSGW gives 7.18."], "on_the_method": {"caveats": ["The numerical error is about ±0.12 eV, its largest part from the first step's extrapolations."], "uncertainty_of_the_calculation": {"band gap": "0.12 eV"}}}, "run_times": {"this_calculation": ["Our DFT code, G₀W₀@HSE06 quasiparticle energies with their ground state (20 atoms, 8 k-points, 736 bands, 100 eV screening cutoff): 2.6 min on 4 vCPUs (AMD EPYC).", "Our DFT code, G₀W₀@HSE06 quasiparticle energies with their ground state (20 atoms, 20 k-points, 736 bands, 100 eV screening cutoff): 2.1 min on 16 vCPUs (Intel Xeon).", "Our DFT code, G₀W₀@r²SCAN quasiparticle energies with their ground state, 3 runs (20 atoms, 2 k-points): from 14 s (736 bands, 100 eV screening cutoff) to 88 s (1,487 bands, 165 eV screening cutoff) on 4 vCPUs, summing to 2.8 min.", "Our DFT code, G₀W₀@r²SCAN quasiparticle energies with their ground state (20 atoms, 2 k-points, 2,879 bands, 260 eV screening cutoff): 66 s on 16 vCPUs (AMD EPYC).", "Our DFT code, r²SCAN single point with band energies, 2 runs (20 atoms, 36 k-points): 10 s (bands at 2 k-points) and 20 s (bands at 8 k-points) on 4 vCPUs (AMD EPYC)."]}}